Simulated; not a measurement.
{"step": "Rh(acac)(CO)2* → Rh(acac)(CO)* + CO*", "covered_by": "CO*, 6 in the cell, or 3.8 a nm²", "abbreviations": {"acac": "acetylacetonate, C5H7O2"}, "face": "Rh(111)", "about": "Part of a network of reactions for the thermal atomic layer deposition of Rh on itself. The slab was cut from the crystal at rev-vdW-DF2's lattice (a = 3.811 Å), and is 6.6 Å thick, with its lowest 50% of atoms held. In rev-vdW-DF2's tests of this slab with Cl, CO and an adatom, a finer k-mesh than the energies' moved an energy of adsorption by up to 0.01 eV (0.6%), a wider cell (where the site was the same) by 0.04 eV (2.1%), and more held layers by 0.06 eV (3.0%), where the percentages are of those energies' mean size. The clean slab has no moment in rev-vdW-DF2, but r²SCAN+rVV10 has a magnetic state that is 3 meV an atom lower, which isn't used.", "method": "Plane-wave PAW DFT in our DFT code. rev-vdW-DF2 made the structures and vibrations, from starts that learned potentials proposed, and r²SCAN+rVV10, optB88-vdW and RPBE are single points on those structures. optB88-vdW is close kin to rev-vdW-DF2, so their agreement shows little. RPBE has no dispersion, so it binds large fragments too weakly, to the slab and to each other. A star marks what is adsorbed. Energies are electronic, with no zero-point energy unless they say so. PET-MAD ran with D3 dispersion. The slab is Rh100, with its lowest 50 atoms held, in a cell of 1.57 nm² by 25 Å, with a dipole correction. Its k-mesh is 2×2 shifted for structures and 3×3 for energies, which are extrapolated from a Gaussian smearing of 0.2 eV. Each energy had a search for lower electronic states. rev-vdW-DF2's also tested for a magnet, and the other methods have spin only where it found one. In a bond or a structure the slab's atoms are marked (s) and the layer's (l), and z is from the slab's highest atom under the layer alone. Atoms count as bonded within 1.22 times the sum of their covalent radii plus 0.1 Å, and hollows of different stacking aren't told apart. Wavenumbers are with the slab held still, so by the reduced mass the stretch of a bond to one of its atoms is too low, by up to about half where that atom is much the lighter. The layer is held still too, so the stretch of a heavy atom's bond to one of its light atoms can be several times too low. The layer's copies are spectators, and whatever the equation names is added to them. Every structure has that same count, which stay whole on the slab but are arranged anew, and its energy is taken against the layer alone, as its own search arranged it, which needn't be the lowest way. What is added can squeeze the spectators into the rest of a small cell, which can cost more than on a wide face at this coverage. Only a metal atom that is added, bare or in a complex, may bond to spectators, and not if one of its ligands is their like. Any other bond to one counts as another species, and so as another step. Whether such a layer would form, or last at a process's temperature, isn't tested here. Each reactant and product is at its lowest found, in a cell of its own with the whole layer. But Rh(acac)(CO)2* was sought by landing the free molecule, so a lower form may lie behind a barrier. A path may pass through such a form, and the values still count from the given one.", "the_layer_alone_in_rev-vdW-DF2": {"copies_by_their_bonds": {"C to 3 Rh": 6}}, "search": "The learned potential PET-MAD began 18 scans and 40 guesses with the bonds half made, tried tops in 80 further arrangements of the spectators, and refined the lowest. DFT tried 3 of its lowest paths, and a lower one may exist. Moves between sites, of the spectators too, are taken to be faster than the step.", "known_errors": ["Against 15 barriers of small molecules on Ru, Rh, Ir and NiAl, derived from measurements (three are those of functionals that match molecular beams, one of them RPBE), the mean absolute error was 0.41 eV (46% of the mean size) in rev-vdW-DF2, 0.50 (55%) in r²SCAN+rVV10, 0.35 (39%) in optB88-vdW and 0.16 (18%) in RPBE. On average rev-vdW-DF2 put the 7 from the gas 0.56 eV (77%) too low, the 5 splittings on the surface 0.29 eV (31%) too low and the 3 recombinations 0.28 eV (22%) too high. In rev-vdW-DF2, 29 differences between them of over 0.2 eV (0.87 on average) were 58% off, and 86% had the right sign. So rev-vdW-DF2 missed our pass mark (0.2 eV and 25%, with differences under 50% off and 85% right in sign). RPBE met it. Trends between faces are barely tested. No measured case had a halogen, a precursor or a large ligand, or was on Mo or a silicide.", "In all 26 whole reactions that were checked against tabulated enthalpies (of metal halides, carbonyls and RuO₄), all four methods put the way from the gaseous precursor to the film too far uphill, by a mean 1.6 to 1.9 eV a molecule (47% to 57% of the mean size). Their spread doesn't show this error, and how it's shared among the steps is unknown.", "That check is of clean faces. Among spectators only two values were checked, water's binding among O on Ru and CO's barrier to burning among O on Rh (with 0.44 of a layer, against the measured 0.5), and the mean absolute error was 0.18 eV (20% of the mean size) in rev-vdW-DF2, 0.33 (37%) in r²SCAN+rVV10, 0.18 (21%) in optB88-vdW and 0.27 (30%) in RPBE. These are too few for a pass.", "A lower arrangement may exist. A fragment that is no step's reactant has seldom had such a start.", "Of 161 random states and tops on covered faces, a search twice as long from another seed found one lower by over 0.1 eV for 29 (18%), by 1.12 eV at most, and only a higher one for 25. It found one for 1 of the 2 that had none.", "In 14 random cases with no spin in the narrower cells, VASP's r²SCAN+rVV10 gave the saddles' heights over their two ends within 0.008 eV of this program's on average (1.0% of their mean size), and 0.04 eV at worst."], "outcome": "The top is a saddle that was converged on DFT's forces, with a negative curvature along its mode. DFT relaxations from its two sides gave the structures before and after it. Those could stop at 0.05 eV/Å, so either may be a shelf and no true minimum.", "top_above_the_reactants_eV": {"covered": {"rev-vdW-DF2": 0.33, "r²SCAN+rVV10": 0.39, "optB88-vdW": 0.3, "RPBE": 0.19, "range": "0.20 eV, 66% of their mean size (0.09 eV without RPBE)"}, "clean": {"rev-vdW-DF2": 0.24, "r²SCAN+rVV10": 0.23, "optB88-vdW": 0.25, "RPBE": 0.24}}, "top_above_the_free_molecule_eV": {"covered": {"rev-vdW-DF2": -3.17, "r²SCAN+rVV10": -3.81, "optB88-vdW": -3.28, "RPBE": -0.37, "range": "3.44 eV, 129% of their mean size (0.64 eV without RPBE)", "signs": "agree"}, "clean": {"rev-vdW-DF2": -3.03, "r²SCAN+rVV10": -3.71, "optB88-vdW": -3.02, "RPBE": -0.44}}, "rise_of_the_top_from_the_clean_face_eV": {"rev-vdW-DF2": -0.14, "r²SCAN+rVV10": -0.1, "optB88-vdW": -0.26, "RPBE": 0.07, "range": "0.33 eV, 232% of their mean size (0.16 eV without RPBE)", "signs": "differ, but only by RPBE's"}, "entrance": "PET-MAD pressed the molecule through the layer onto the slab and lifted it off in several ways, and DFT relaxed only the highest point of the lowest one or two, with the height of its centre held and springs that keep its bonds from stretching far, which can raise it. A point whose layer then moved by over 0.8 Å is passed over, so the easiest way in may be lower. It lay 2.7 Å from the slab, and at -0.56 eV against the free molecule in rev-vdW-DF2. So no clear barrier over the gas was seen, but the potential may hide one further in.", "rates": {"about": "By transition-state theory, at kT/h over the highest in free energy of the top and the two sides, with no tunnelling, diffusion or count of equivalent paths. Where two fragments meet, a constant is per site, and is to be multiplied by both coverages. The adsorbate's atoms vibrate harmonically on a rigid slab, with imaginary modes and those under 50 cm⁻¹ raised to that, which understates the entropy of what is loosely bound. They leave out the layer's own vibrations and the entropy of its arrangements. The products apart have no energy here, so no rise to them is counted.", "°C": [200, 300, 400], "forward": {"rev-vdW-DF2_zero_point_change_to_the_top_eV": -0.02, "rev-vdW-DF2_prefactor_over_the_top_at_300_°C_per_s": "5.7e+12", "log10_rate_constant_per_s": {"rev-vdW-DF2": [9.4, 10.0, 10.4], "r²SCAN+rVV10": [8.7, 9.4, 10.0], "optB88-vdW": [9.7, 10.2, 10.6], "RPBE": [10.9, 11.2, 11.5], "range": [2.2, 1.8, 1.5], "range_without_RPBE": [1.0, 0.8, 0.6]}}, "from_the_gas": {"about": "Of an ideal gas that is trapped at every collision, and then either leaves or takes this step, on 15 sites a nm². It assumes a free way to where the path begins, which may be a ready hole in the layer, so the real chance may be orders of magnitude lower.", "collisions_per_site_and_s_at_10_Pa": [5000.0, 4600.0, 4200.0], "log10_chance_per_collision_if_the_way_in_is_free": {"rev-vdW-DF2": [0.0, 0.0, 0.0], "r²SCAN+rVV10": [0.0, 0.0, 0.0], "optB88-vdW": [0.0, 0.0, 0.0], "RPBE": [-2.7, -3.3, -3.8], "range": [2.7, 3.3, 3.8], "range_without_RPBE": [0.0, 0.0, 0.0]}}}, "in_rev-vdW-DF2": {"apart": {"Rh(acac)(CO)2*": "Rh to 3 Rh; C to 1 Rh (×4); O to 1 Rh"}, "along_the_path": {"before": {"eV_against_the_top_on_the_structures_mesh": -0.32, "parting_Rh1–C16_Å": 2.05, "bonded": "Rh to 3 Rh; C to 1 Rh (×3)"}, "top": {"eV_against_the_top_on_the_structures_mesh": 0.0, "parting_Rh1–C16_Å": 2.38, "bonded": "Rh to 3 Rh; C to 1 Rh (×2); C to 2 Rh"}, "after": {"eV_against_the_top_on_the_structures_mesh": -0.12, "parting_Rh1–C16_Å": 3.32, "bonded": "Rh to 3 Rh; C to 1 Rh (×2); C to 3 Rh"}}, "at_the_top": {"bonds_to_the_slab_Å": {"Rh1–Rh(s)": [2.46, 2.69, 2.87], "C8–Rh(s)": [2.24], "C16–Rh(s)": [2.0, 2.15], "C18–Rh(s)": [1.96]}, "own_bonds_Å": {"C2–C6": 1.5, "Rh1–O7": 2.08, "C6–O7": 1.26, "C6–C8": 1.47, "C8–C10": 1.46, "C10–C11": 1.5, "Rh1–O15": 2.09, "C10–O15": 1.27, "Rh1–C16": 2.38, "C16–O17": 1.18, "Rh1–C18": 2.02, "C18–O19": 1.17}, "bader_charge_e": -0.09, "bader_charges_e": {"Rh1": 0.64, "C2": 0.0, "C6": 0.8, "O7": -1.06, "C8": -0.12, "C10": 0.78, "C11": 0.01, "O15": -1.05, "C16": 0.75, "O17": -1.05, "C18": 0.84, "O19": -1.06}, "work_function_eV": {"the_layer_alone": 6.52, "with_it": 5.83}, "wavenumbers_cm-1": "77i 49 57 77 91 102 112 140 141 148 157 164 172 213 229 233 246 257 277 284 381 393 403 414 436 450 504 575 608 665 831 894 929 969 969 988 998 1151 1200 1325 1334 1343 1391 1395 1409 1418 1457 1495 1757 1837 2926 2926 2981 3012 3017 3051 3068", "to_the_nearest_spectators_Å": ["H4–O(l) 2.43", "H14–O(l) 2.79", "H13–O(l) 2.83"], "structure_Å": "Rh1 0.00 0.00 2.07; C2 -1.30 3.93 3.37; H3 -1.05 4.01 4.45; H4 -1.08 4.91 2.92; H5 -2.36 3.69 3.29; C6 -0.46 2.83 2.80; O7 -0.93 1.67 2.89; C8 0.91 3.14 2.36; H9 1.20 4.17 2.60; C10 1.93 2.16 2.72; C11 3.26 2.66 3.21; H12 3.15 2.94 4.27; H13 3.58 3.56 2.67; H14 4.02 1.87 3.14; O15 1.74 0.91 2.77; C16 -2.30 -0.50 1.71; O17 -2.81 -0.74 2.75; C18 0.95 -1.78 2.03; O19 1.18 -2.50 2.94; Rh(s) 1.16 -1.44 0.11; Rh(s) -0.20 0.97 -0.18; Rh(s) -1.54 -1.42 0.10; Rh(s) 1.13 3.24 0.13; Rh(s) -2.88 0.88 0.16; O(l) -0.18 7.13 2.57; O(l) 5.17 -0.60 2.54; O(l) 3.69 6.39 2.58"}}, "run_times": ["a search for a fragment's layers with the learned potential PET-MAD (162 atoms): 3,281 s on 16 vCPUs (AMD EPYC).", "anneals by molecular dynamics, and relaxations with a learned potential, and not DFT (112 atoms): 115 s on one shared H100.", "relaxations with a learned potential, and not DFT (112 atoms): 1 s on one shared H100.", "rev-vdW-DF2 relaxation of a slab in our DFT code, 4 runs (112 atoms): 135 to 234 s each on 16 vCPUs (AMD EPYC, Intel Xeon).", "rev-vdW-DF2 single point on a slab in our DFT code, with a search for lower electronic states, 3 runs (112 to 131 atoms): 82 to 1,507 s each on 16 vCPUs (AMD EPYC, Intel Xeon).", "a search for a fragment's poses with the learned potential PET-MAD (119 atoms): 940 s on 16 vCPUs (AMD EPYC).", "a search for a step's saddles with the learned potential PET-MAD, 2 runs (119 to 131 atoms): 701 to 1,127 s each on 16 vCPUs (AMD EPYC, Intel Xeon).", "a search for a fragment's poses among spectators with the learned potential PET-MAD (131 atoms): 1,311 s on 16 vCPUs (AMD EPYC).", "rev-vdW-DF2 search for a saddle and its ends in our DFT code, with the learned potential PET-MAD choosing the steps (131 atoms): 2,679 s on 16 vCPUs (Intel Xeon).", "r²SCAN+rVV10 single point on a slab in our DFT code, with a search for lower electronic states, 2 runs (112 to 131 atoms): 1,498 to 1,873 s each on 16 vCPUs (Intel Xeon).", "optB88-vdW single point on a slab in our DFT code, with a search for lower electronic states, 2 runs (112 to 131 atoms): 189 to 556 s each on 16 vCPUs (AMD EPYC, Intel Xeon).", "RPBE single point on a slab in our DFT code, with a search for lower electronic states, 2 runs (112 to 131 atoms): 91 to 163 s each on 16 vCPUs (AMD EPYC, Intel Xeon).", "rev-vdW-DF2 force constants of an adsorbate by finite differences in our DFT code, 4 runs (131 atoms): 1,159 to 2,024 s each on 16 vCPUs (AMD EPYC, Intel Xeon)."]}